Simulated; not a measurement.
{"formula": "La2Pd2O5", "space_group": "P4_2/m", "property": "point defect", "of": {"defect": "interstitial La"}, "method": {"name": "HSE06 supercell at one k-point, with the atoms held where r²SCAN left them after a search in PBEsol, and corrected for its size", "program": "VASP 6.6.1, with our DFT code for the band gap and the permittivities, and pydefect 0.10.1 for the correction", "known_error": "This sort of defect wasn't checked systematically, but donors' levels deeper than 0.1 eV were 0.3 eV from measured ones on average, and anion vacancies' 0.5 eV."}, "notes": ["Charges from +3 to +1 were calculated, in a supercell of 72 atoms whose images lie 11.0 Å apart. There, at one mean-value k-point, away from Γ, VASP relaxed nine defect structures with PBEsol, and then, with r²SCAN, the best at each charge that the defect held. A relaxation stops, often at its first step in the second functional, once it is predicted to gain under 4 meV more in the first or 8 meV in the second, and that gain is counted. One that runs out of steps may have up to 50 meV left. The size correction (after Kumagai and Oba) uses a static permittivity of 17.4 to 18.0 by axis.", "Where La has a partly filled d or f shell, its levels are less sure, since its structures and spins come from semilocal functionals, and a hybrid too can misplace such a shell.", "Each charge's spin was chosen at a k-point that splits degenerate levels, and in PBEsol unless another came close there, so a higher one may be the true one. Only its likeliest places were calculated, so a lower one may have been missed. Only the nearest neighbours are listed, so longer bonds may be left out.", "In such a compound of Pd, HSE06's gap may be too wide as well as too narrow, and the levels' depths err with it.", "The remaining notes are on the crystal's structure and ground state.", "In our tests on compounds of Rh, Ir, Pd, Pt or Au with oxygen or a halogen, the gap in r²SCAN was typically 30 to 50% narrower than HSE06's, which may itself be too wide."], "caution": "Some of these results are doubtful; see the notes after them.", "values": {"host_band_gap_eV": 2.87, "stable_charges": [3, 2, 1, 0], "further_charges_may_be_stable": true, "transition_levels": [{"charges": "+3/+2", "above_valence_band_eV": 1.24, "below_conduction_band_eV": 1.63}, {"charges": "+2/+1", "above_valence_band_eV": 1.6, "below_conduction_band_eV": 1.27}, {"charges": "+1/0", "above_valence_band_eV": null, "below_conduction_band_eV": null}]}, "structure": {"cell": {"a": 6.711, "c": 5.625}, "sites": [["La", "4j", 0.1078, 0.2632, 0], ["Pd", "4j", 0.4052, 0.6898, 0], ["O", "2e", 0, 0, 0.25], ["O", "8k", 0.2018, 0.5944, 0.2423]], "relaxed_in": "r²SCAN", "starting_structure": "a measured one from the Crystallography Open Database"}, "ground_state": {"method": "r²SCAN", "program": "our DFT code", "energy_above_hull_meV_per_atom": 0, "magnetic_order": "none"}, "notes_on_the_results": {"notes": ["VASP then ran HSE06 on three of the defect's structures and on the perfect cell, with the atoms held. Those are the states that were stable in r²SCAN or might become so, with any other spin that lay lowest in PBEsol but that neither of the two could hold, and the hybrid hasn't tested any other charge. The valence-band top is the perfect cell's highest level, moved by r²SCAN's step from its k-point to the true top, and the gap of 2.9 eV is HSE06's by our DFT code.", "As the Fermi level rises through the gap, the defect's charge goes from +3 to +2, then +1, then 0. (+3/+2) lies 1.24 eV above the valence-band top and 1.63 eV below the conduction-band bottom. (+2/+1) lies 1.60 eV above the valence-band top and 1.27 eV below the conduction-band bottom. (+1/0) isn't settled: at a charge of 0, its electron might trap itself in so polar a crystal, and no distortion that would trap it was calculated. It isn't known whether the defect can turn negative.", "Counting from the valence-band top, the study from r²SCAN's energies, in the same gap, has (+3/+2) at 1.30 eV; (+2/+1) at 1.64 eV; (+1/0) not settled.", "At a charge of +3, it has 6 O at 2.23 to 2.61 Å and 1 Pd at 2.49 Å. At a charge of +2, with one unpaired electron and 60% of the atoms' spin on one Pd, it has 4 O at 2.24 to 2.39 Å and 1 Pd at 2.54 Å, and one Pd atom has moved 1.0 Å away from it. At a charge of +1, it has 4 O at 2.24 to 2.43 Å and 1 Pd at 2.43 Å, and one Pd atom has moved 1.0 Å away from it."]}, "run_times": {"this_property": ["Our DFT code, r²SCAN single point (18 atoms, 36 k-points): 9 s on 4 vCPUs (AMD EPYC).", "Our DFT code, HSE06 single point with band energies (18 atoms, 54 k-points, bands at 2 k-points): 1.9 min on 16 vCPUs (AMD EPYC).", "Our DFT code, r²SCAN single point with band energies (18 atoms, 90 k-points, bands at 4 k-points): 11 s on 4 vCPUs (AMD EPYC).", "Our DFT code, r²SCAN DFPT Γ-point phonons, permittivity and Born charges with their ground state (18 atoms, 54 k-points, further k-points of its own for the field's response): 55 s on 16 vCPUs (AMD EPYC).", "pydefect, finite-size charge corrections, 15 runs: 2 to 3 s each on 4 vCPUs, summing to 33 s.", "Its runs, timed or not, include those on the perfect crystal, and the semilocal search for the defect's structures."]}}